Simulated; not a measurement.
{"formula": "Bi2Te3", "space_group": "R-3m", "property": "an insulator's quasiparticle gap, as photoemission measures it", "method": {"name": "G₀W₀, starting from the crystal as relaxed in r²SCAN+rVV10", "program": "dft", "settings": {"start": "HSE06"}, "as_run": ["G₀W₀ from HSE06, by the DFT code, on the structure that r²SCAN+rVV10 relaxed in the DFT code, with the screening's full dependence on frequency and without spin–orbit coupling or phonons."], "by_quantity": ["band gap, least direct gap: G₀W₀ from HSE06"], "in_general": "One step of many-body perturbation theory corrects a starting functional's band edges for screened exchange and correlation. Excitons, phonons and spin–orbit coupling, which usually lower absorption edges, are left out. Started from r²SCAN it averaged 0.1 eV above 24 simple solids' measured gaps, and started from HSE06 0.3, scattering by 0.2. From r²SCAN, shallow filled d levels left gaps too narrow, by 1.4 eV in CuCl and 0.5 in ZnO, probably partly because our basis is incomplete. The DFT code calculates the quasiparticle levels. Our own scripts extrapolate them in plane waves and k-points, interpolate the corrections onto the crystal's denser bands, and for heavy atoms may estimate spin–orbit coupling from its effect in r²SCAN."}, "notes": ["G₀W₀ from HSE06, by the DFT code, on the structure that r²SCAN+rVV10 relaxed in the DFT code, with the screening's full dependence on frequency and without spin–orbit coupling or phonons."], "caution": "Some of these results are doubtful; see the notes after them.", "structure": {"cell": {"a": 4.393, "c": 31.47}, "sites": [["Bi", "6c", 0, 0, 0.3982], ["Te", "3a", 0, 0, 0], ["Te", "6c", 0, 0, 0.2141]], "relaxed_in": "r²SCAN+rVV10", "starting_structure": "a measured one from the Crystallography Open Database"}, "values": {"band_gap_by_G₀W₀_from_HSE06_in_eV": 0.93, "least_direct_gap_by_G₀W₀_from_HSE06_in_eV": 0.93, "excess_of_the_least_direct_gap_over_the_band_gap_by_G₀W₀_from_HSE06_in_eV": 0}, "notes_on_the_results": {"notes": ["Band gap by G₀W₀: 0.93 eV, direct, at Γ.", "In HSE06, G₀W₀'s two edge states lie 0.86 eV apart. With bare exact exchange in place of HSE06's exchange and correlation they would lie 4.4 eV apart, so screening takes back 3.5 eV. The quasiparticles' weights Z are 0.77 at the top and 0.79 at the bottom.", "Convergence: 100 k-points, with the screening and the empty bands cut off at 100 eV, give an unconverged 0.85 eV. Extrapolating the mesh, from 32 and 100 points, changes that by 0.00 eV. Extrapolating the basis, by runs with harder PAW files and cutoffs of up to 260 eV on a coarser mesh, from r²SCAN, and by a remainder that is fitted to higher cutoffs in small cells, changes it by +0.08 eV. The numerical error is about ±0.05 eV, mostly from the basis.", "Spin–orbit coupling on Bi and Te can narrow the gap by tenths of an eV or more where their p or d states form a band edge, above all a degenerate one. It leaves r²SCAN with a least direct gap of 0.18 eV, too narrow to rule out an inversion of the bands, so its effect isn't estimated."], "on_the_method": {"caveats": ["Spin–orbit coupling on Bi and Te can narrow the gap by tenths of an eV or more where their p or d states form a band edge, above all a degenerate one. It leaves r²SCAN with a least direct gap of 0.18 eV, too narrow to rule out an inversion of the bands, so its effect isn't estimated.", "The numerical error is about ±0.05 eV, mostly from the basis."], "uncertainty_of_the_calculation": {"band gap": "0.05 eV"}}}, "run_times": {"this_calculation": ["G₀W₀@HSE06 quasiparticle energies with their ground state (5 atoms, 32 k-points, 437 bands, 100 eV screening cutoff): 6.7 min on 4 vCPUs (Intel Xeon).", "G₀W₀@HSE06 quasiparticle energies with their ground state (5 atoms, 100 k-points, 437 bands, 100 eV screening cutoff): 8.8 min on 16 vCPUs (Intel Xeon).", "G₀W₀@r²SCAN quasiparticle energies with their ground state, 4 runs (5 atoms, 4 k-points): from 11 s (437 bands, 100 eV screening cutoff) to 5.5 min (1,716 bands, 260 eV screening cutoff) on 4 vCPUs (Intel Xeon), summing to 6.8 min.", "r²SCAN+rVV10 single point with band energies (5 atoms, 144 k-points, bands at 16 k-points): 7 s on 4 vCPUs (Intel Xeon).", "r²SCAN single point, 2 runs (5 atoms): 3 s (64 k-points) and 7 s (338 k-points) on 4 vCPUs (Intel Xeon).", "r²SCAN single point with band energies, 4 runs (5 atoms): from 5 s (144 k-points, bands at 23 k-points) to 9 s (144 k-points, bands at 94 k-points) on 4 vCPUs (Intel Xeon), summing to 24 s.", "r²SCAN+SOC single point with band energies (5 atoms, 100 k-points, with a search for the band edges over many further k-points): 50 s on 16 vCPUs (Intel Xeon).", "r²SCAN+SOC single point with band energies (5 atoms, 100 k-points, bands at 8 k-points): 34 s on 4 vCPUs (Intel Xeon).", "Together these used 3.6 vCPU-hours."]}}